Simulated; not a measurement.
{"formula": "Co2Ge3S3", "space_group": "R-3", "property": "Bader charges", "method": {"name": "r²SCAN, with Bader's analysis of the density", "program": "our DFT code", "known_error": "In our tests on over 100 crystals, our DFT code's and VASP's mean charges of an element differed by 0.01 e in the median, and by about 0.3 e at most, in perchlorates, where our DFT code's match a calculation with all the electrons."}, "notes": ["A Bader charge is not an oxidation state: in a salt it's usually smaller, and in an alloy it also counts how the atoms share the space.", "Our own script averages the atoms' charges, and gives any maximum of the density on a bond between two like atoms of a non-metal or metalloid to those atoms."], "values": {"mean_charges_e": {"Co": 0.18, "Ge": 0.62, "S": -0.74}, "mean_basin_volumes_Å3": {"Co": 11.2, "Ge": 15.8, "S": 19.3}}, "structure": {"cell": {"a": 11.304, "c": 13.877}, "sites": [["Co", "6c", 0, 0, 0.2447], ["Co", "18f", 0.0004, 0.4981, 0.7563], ["Ge", "18f", 0.0109, 0.8376, 0.3396], ["Ge", "18f", 0.0602, 0.4557, 0.6057], ["S", "18f", 0.0189, 0.8381, 0.8345], ["S", "18f", 0.0538, 0.4529, 0.1002]], "relaxed_in": "r²SCAN", "starting_structure": "a calculated one from the Materials Project"}, "ground_state": {"method": "r²SCAN", "program": "our DFT code", "energy_above_hull_meV_per_atom": 0, "magnetic_order": "none"}, "notes_on_the_results": {"notes": ["The remaining notes are on the crystal's structure and ground state.", "At its size, the gap in r²SCAN is typically 20 to 40% too narrow, by our tests, and can be under half the real one."]}, "run_times": {"this_property": ["Our DFT code, r²SCAN single point with Bader charges (32 atoms, 81 k-points): 35 s on 16 vCPUs (AMD EPYC)."]}}